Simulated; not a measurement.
{"formula": "La2Pt3InSi4", "space_group": "P-4m2", "property": "optical response and colour of a metal", "method": {"name": "r²SCAN", "program": "dft", "known_error": "In our tests on 21 metals, its reflectance near 633 nm missed the measured one by 4 percentage points in the median, but by 19 to 28 in copper, TiN and AuAl₂, and in an earlier test by 38 in VN."}, "notes": ["The spectrum is that of independent particles, without local fields or spin–orbit coupling. The free electrons' damping isn't calculated, but taken as 0.1 eV. The transitions between bands are smeared by 0.1 eV, and their lifetimes, which would smooth peaks and dips, are left out.", "A reflectance is a flat surface's at normal incidence, and the colour is that of its mirror reflection in daylight. They and ε are means over polarisations. The film is free-standing and has that mean ε, and the sunlight is AM1.5G. The sphere is far smaller than the wavelength, and a value for a range is a mean over photon energy.", "r²SCAN misplaces the f levels of La, so the transitions from or to them are unreliable.", "The lowest plasmon is taken as the first energy at which ε₁ rises through zero with an ε₂ under 2, or under 5 if that zero is sharp. The strongest peak of energy loss can lie far higher. Over 8 eV ε₁ often grazes zero, so the plasmon can be many eV wide, and another zero could have counted. Its energy hasn't been tested against measurement."], "values": {"unscreened_plasma_energy_of_free_electrons_eV": 4.51, "least_unscreened_plasma_energy_over_polarisations_eV": 2.47, "polarisation_of_plasmon_and_onset": "across c", "lowest_plasmon_eV": 15.73, "interband_onset_eV": null, "reflectance_percent": {"450 nm": 47, "550 nm": 45, "633 nm": 45, "650 nm": 45}, "permittivity_at_633_nm": {"ε1": 4.1, "ε2": 15}, "interband_ε2": {"0.5 eV": 43, "0.75 eV": 26, "1 eV": 20, "1.25 eV": 16, "1.5 eV": 14, "2 eV": 15, "3 eV": 14, "5 eV": 8.8}, "colour_CIELAB": {"L*": 73, "a*": 0, "b*": -2, "C*": 2}, "sunlight_absorbed_by_an_opaque_piece_percent": 47, "daylight_through_a_10_nm_film_percent": 29, "width_of_hyperbolic_range_eV": 0.0, "absorption_of_a_small_sphere_in_water_um2_per_um3": {"400 to 700 nm": 14, "700 to 1350 nm": 7.7}, "mean_interband_ε2_from_800_to_2500_nm": 21}, "structure": {"cell": {"a": 4.309, "c": 10.268}, "sites": [["La", "2g", 0, 0.5, 0.2614], ["Pt", "1a", 0, 0, 0], ["Pt", "2g", 0, 0.5, 0.6133], ["In", "1b", 0.5, 0.5, 0], ["Si", "1c", 0.5, 0.5, 0.5], ["Si", "1d", 0, 0, 0.5], ["Si", "2g", 0, 0.5, 0.8492]], "relaxed_in": "r²SCAN", "starting_structure": "a calculated one from the Alexandria database"}, "ground_state": {"method": "r²SCAN", "program": "dft", "energy_above_hull_meV_per_atom": 20, "magnetic_order": "none"}, "notes_on_the_results": {"notes": ["The free electrons' plasma energy is 4.51 eV (5.2 across c and 2.5 along c). The plasmon is given for light polarised across c, where the crystal conducts best. That polarisation's ε₁ first rises through zero at 1.51 eV, but with an ε₂ of 13 that is too damped to count as a plasmon. The lowest zero that is sharp, or has little loss, is the plasmon at 15.73 eV.", "For light polarised across c, the ε₂ of the transitions between bands is already over 1 at 0.3 eV, the lowest energy that is looked at, so no onset is given. A clear window, in which it stays under 1 just above the plasmon, is looked for only where the plasmon lies under 5 eV.", "At 633 nm, depending on the polarisation, it reflects 42% across c and 50% along c, a contrast of 9 points by the unrounded values.", "The absorption of a small sphere of it in water has no strong, clear peak between 0.5 and 5 eV, but rises to 55 μm² per μm³ by 5 eV. The sphere's plasmon needs ε₁ near −3.5 and a small ε₂.", "From 5.47 eV to 6.36 eV, ε₁ is negative for one polarisation and positive for another, and that is the widest of several such stretches. But to count as hyperbolic it has to be larger in size than ε₂ in both, and no such range is 0.05 eV wide. Within that stretch it comes nearest at 6.16 eV, where ε is 0.72 + 7.7i across c and −1.7 + 8.9i along c."]}, "run_times": {"this_property": ["r²SCAN single point with independent-particle optics (10 atoms, 294 k-points, 147-point k-mesh for the optics, 149 bands, k·p interpolation between the k-points): 91 s on 4 vCPUs (AMD EPYC)."]}}